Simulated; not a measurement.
{"formula": "Ac3PuO7", "space_group": "Cmcm", "property": "magnetic ordering temperature, exchange couplings and magnons", "method": {"name": "r²SCAN+U (U = 1 eV on Pu) fit to collinear orders' energies, with a classical Monte Carlo", "program": "The DFT code and UppASD 6.0.2", "known_error": "Our tests had too few crystals with such spins to give its error."}, "notes": ["These values belong to the calculated collinear order, which may well not be the real one, and another order would have others.", "The couplings are from the energies of collinear orders, with the relaxed crystal held. 14 runs were made, in cells of up to 44 atoms. The k-meshes have 16 to 36 points.", "The Curie–Weiss temperature is much rougher than an ordering temperature, and can have the wrong sign where couplings compete.", "With the same couplings, quantum spins S would have mean-field and Curie–Weiss temperatures (S + 1)/S times as large as these classical ones.", "With a U the couplings and magnons may still be too strong. Classical spins order too low, which can hide that in the temperature.", "The remaining notes are on the crystal's structure and ground state.", "r²SCAN+U can choose the wrong magnetic order, or give one to a crystal that really has none."], "caution": "Some of these results are doubtful; see the notes after them.", "structure": {"cell": {"a": 8.082, "b": 11.555, "c": 8.252}, "sites": [["Ac", "4a", 0, 0, 0], ["Ac", "8g", 0.2348, 0.265, 0.25], ["Pu", "4b", 0, 0.5, 0], ["O", "4c", 0, 0.1328, 0.25], ["O", "4c", 0, 0.4303, 0.25], ["O", "4c", 0, 0.871, 0.25], ["O", "16h", 0.1959, 0.3787, 0.5261]], "relaxed_in": "r²SCAN+U (U = 1 eV on Pu)", "starting_structure": "a calculated one from the Alexandria database"}, "values": {"curie_temperature_K": null}, "ground_state": {"method": "r²SCAN+U", "program": "dft", "energy_above_hull_meV_per_atom": 0, "magnetic_order": "ferromagnetic", "kind_of_order_is_decided_in_this_method": false}, "notes_on_the_results": {"notes": ["Because of the f moments of Pu, none of the figures below is given as a value.", "They are fitted to E = −Σ J e·e over pairs of unit vectors, so a positive J favours parallel spins. There are 5 couplings, out to 8.3 Å, which take in those of longer bonds. The fit misses the energies by 0.01 meV per spin, where those energies span 8.4 meV per spin. The spins are Pu 3.0 μB, by the orders' net moments. Spin–orbit coupling is left out, and the functional describes the f moments of Pu badly, so what follows may be far from the truth.", "The chief couplings in meV, each with the first atom's number of such neighbours: Pu–Pu +3.99 (2 at 4.13 Å), +0.07 (4 at 7.05 Å), +0.05 (2 at 8.08 Å), +0.05 (8 at 8.17 Å), +0.07 (2 at 8.25 Å).", "All of one atom's couplings add up to: Pu +8.87 meV.", "In the model this order is stable against every small turn, so no spiral, canting or other order lies lower.", "In a classical Monte Carlo (UppASD) it orders at 13 K, against 34 K in mean field. The Curie–Weiss temperature is +34 K for these classical spins.", "Magnons, by UppASD's linear spin-wave theory without anisotropy: their band is 11 meV wide, and the stiffness D of ħω = Dq² is 13 meV Å², the geometric mean of three principal values that run from 5.5 to 51. That is an exchange stiffness A of 0.08 pJ/m.", "The remaining notes are on the crystal's structure and ground state.", "The ground state's moments on plutonium are the spins alone, without the orbital moments that spin–orbit coupling brings. The real moments on plutonium, and their order, may be quite different, or they may vanish.", "The magnetic order is undecided, since the lowest states are too close to rank with confidence.", "The gap depends on the order: in r²SCAN+U and on the same k-points, another state, with opposed spins and no net moment, has a gap that is 0.08 eV wider."]}, "run_times": {"this_property": ["r²SCAN+U single point, 13 runs (spin-polarised): from 2.1 min to 9.5 min (both of those: 44 atoms, 18 k-points) on 16 vCPUs, summing to 52 min.", "r²SCAN+U single point (22 atoms, 36 k-points, spin-polarised): 4.2 min on 4 vCPUs (Intel Xeon).", "UppASD, classical Heisenberg Monte Carlo temperature scan with the model's ground state and spin waves (2 spins and 18 couplings per cell, supercells of some thousands of spins): 19 s on 16 vCPUs (AMD EPYC).", "Together these used 14 vCPU-hours."]}}